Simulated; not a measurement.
{"formula": "C10H4S4", "space_group": "C222_1", "property": "band gap", "method": {"name": "HSE06, without phonons or spin–orbit coupling, but for the values that name the coupling", "program": "dft", "known_error": ""}, "notes": ["HSE06's band edges were sought on its k-mesh, at points where the ground state's bands lie at or near their edges, and where its own levels pointed to a narrower gap. So a place that symmetry doesn't fix is usually taken from those bands, and is only rough.", "Coordinates of k are in the reciprocal axes of the conventional cell."], "structure": {"cell": {"a": 4.732, "b": 13.758, "c": 14.312}, "sites": [["C", "4b", 0, 0.0109, 0.25], ["C", "4b", 0, 0.1118, 0.25], ["C", "8c", 0.0153, 0.2655, 0.5819], ["C", "8c", 0.1897, 0.1491, 0.1812], ["C", "8c", 0.1821, 0.426, 0.6313], ["C", "8c", 0.2122, 0.2583, 0.6513], ["H", "8c", 0.095, 0.208, 0.954], ["H", "8c", 0.2154, 0.3104, 0.1795], ["S", "8c", 0.0555, 0.3844, 0.9499], ["S", "8c", 0.2127, 0.041, 0.835]], "relaxed_in": "r²SCAN+rVV10", "starting_structure": "a measured one from the Crystallography Open Database"}, "values": {"band_gap_eV": 3.99, "gap_type": "direct", "valence_top_at": "near k = (0.49, 0.02, 0)", "conduction_bottom_at": "near k = (0.49, 0.02, 0)", "least_direct_gap_eV": 3.99, "band_gap_with_spin_orbit_eV": 3.99}, "ground_state": {"method": "r²SCAN+rVV10", "program": "dft", "energy_above_hull_meV_per_atom": 250, "band_gap_eV": 3.3, "magnetic_order": "none"}, "notes_on_the_results": {"notes": ["Spin–orbit coupling doesn't change the gap in r²SCAN on this structure, and so is taken not to change HSE06's."]}, "run_times": {"this_property": ["HSE06 single point with band energies (36 atoms, 12 k-points, bands at 5 k-points): 37 s on 16 vCPUs (Intel Xeon).", "r²SCAN single point (36 atoms, 24 k-points): 18 s on 4 vCPUs (AMD EPYC).", "r²SCAN single point (36 atoms, 80 k-points): 15 s on 16 vCPUs (Intel Xeon).", "r²SCAN single point with band energies, 3 runs (36 atoms, 24 k-points): from 14 s (bands at 24 k-points) to 17 s (bands at 46 k-points) on 16 vCPUs, summing to 47 s.", "r²SCAN+SOC single point with band energies (36 atoms, 24 k-points, with a search for the band edges over many further k-points): 81 s on 16 vCPUs (AMD EPYC).", "Together these used 49 vCPU-minutes.", "Of these, the runs added for a study of the band edges with spin–orbit coupling (methods run: r²SCAN, r²SCAN+SOC) used 39 vCPU-minutes.", "A calculation may also rest on runs that weren't added for it."]}}